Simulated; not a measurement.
{"formula": "C22H16CuN10O6", "space_group": "P-1", "property": "orbital make-up of the electronic states", "method": {"name": "r²SCAN+rVV10, with Löwdin's projections of the states", "program": "our DFT code", "known_error": "In our tests on 61 crystals, our DFT code and VASP agreed within 0.05 eV on a centre and 1 point on a share nine times in ten, but another choice of orbitals often changes a share by 10 to 60% of itself, and typically moves a centre by 0.1 eV, or by 0.3 for an early metal's d and 0.7 for a metal's p."}, "notes": ["Our DFT code projects the states on free atoms' orbitals, made orthogonal by Löwdin's method, and our own script averages over energy, so counts and shares are approximate.", "A shell's centre is the mean energy of the middle 80% of its filled states, over all its element's atoms, and its marks are the means around their 10% and 90% points. Its count includes its share of the bonds, so a formally empty shell has one too.", "Energies are from the valence-band top, and states are counted down to −12 eV. A shell may have gaps between its marks, so its centre is a mean and needn't be a level. Weight in a distant band can pull a mark far out, and the centre too.", "The shares of the highest filled and the lowest empty state are means over any states that are degenerate with them. Those within 0.3 eV can differ, since a flatter band nearby can outweigh that state.", "The rest of the states lies in shells that aren't named, such as most elements' outer s, or in no orbital, as between the atoms. Most metals' empty p shells aren't projected on, so their neighbours' counts and shares take in part of that weight.", "The remaining notes are on the crystal's structure and ground state.", "Without a U, the gap in r²SCAN+rVV10 of a compound with moments on an open d shell can be several times too narrow.", "r²SCAN+rVV10 can choose the wrong magnetic order, or give one to a crystal that really has none."], "caution": "Some of these results are doubtful; see the notes after them.", "values": {"filled_shells": {"Cu 3d": {"electrons_per_atom": 9.3, "centre_eV": -2.36, "lower_mark_eV": -4.6, "upper_mark_eV": -0.9}, "C 2p": {"electrons_per_atom": 2.7, "centre_eV": -5.35, "lower_mark_eV": -9.7, "upper_mark_eV": -1.7}, "O 2p": {"electrons_per_atom": 4.5, "centre_eV": -3.18, "lower_mark_eV": -8.3, "upper_mark_eV": -0.5}, "N 2p": {"electrons_per_atom": 2.8, "centre_eV": -5.68, "lower_mark_eV": -9.3, "upper_mark_eV": -2.0}, "H 1s": {"electrons_per_atom": 0.7, "centre_eV": -6.26, "lower_mark_eV": -10.0, "upper_mark_eV": -3.8}}, "shares_within_0.3_eV_of_the_valence_band_top_percent": {"O 2p": 57, "C 2p": 22, "Cu 3d": 11, "N 2p": 9, "the rest": 2}, "shares_within_0.3_eV_of_the_conduction_band_bottom_percent": {"Cu 3d": 58, "N 2p": 24, "C 2p": 3, "H 1s": 1, "the rest": 13}, "shares_of_the_highest_filled_state_percent": {"O 2p": 69, "Cu 3d": 23, "N 2p": 3, "C 2p": 2, "the rest": 2}, "shares_of_the_lowest_empty_state_percent": {"Cu 3d": 59, "N 2p": 24, "C 2p": 3, "H 1s": 1, "the rest": 13}, "other_spins_edge_below_the_valence_band_top_eV": 0.13, "other_spins_edge_above_the_conduction_band_bottom_eV": 0.82, "top_and_bottom_have_opposite_spins": false}, "structure": {"cell": {"a": 6.95, "b": 8.857, "c": 9.724, "alpha": 76.06, "beta": 76.04, "gamma": 67.52}, "sites": [["Cu", "1a", 0, 0, 0], ["C", "2i", 0.0363, 0.4441, 0.1828], ["C", "2i", 0.1321, 0.7394, 0.8333], ["C", "2i", 0.1365, 0.6084, 0.7758], ["C", "2i", 0.1746, 0.1439, 0.4858], ["C", "2i", 0.197, 0.2397, 0.0296], ["C", "2i", 0.2063, 0.3665, 0.0854], ["C", "2i", 0.2353, 0.2728, 0.5023], ["C", "2i", 0.288, 0.0467, 0.3841], ["C", "2i", 0.293, 0.8141, 0.7925], ["C", "2i", 0.4087, 0.3039, 0.4168], ["C", "2i", 0.4742, 0.7968, 0.6873], ["O", "2i", 0.1377, 0.8336, 0.2149], ["O", "2i", 0.375, 0.6792, 0.3476], ["O", "2i", 0.3886, 0.6162, 0.1417], ["N", "2i", 0.0323, 0.1872, 0.0689], ["N", "2i", 0.2668, 0.9407, 0.8573], ["N", "2i", 0.3026, 0.7082, 0.2338], ["N", "2i", 0.4128, 0.0078, 0.8035], ["N", "2i", 0.4607, 0.0785, 0.3006], ["H", "2i", 0.0384, 0.5472, 0.2231], ["H", "2i", 0.0377, 0.1221, 0.5558], ["H", "2i", 0.1427, 0.3477, 0.5844], ["H", "2i", 0.2585, 0.9435, 0.363], ["H", "2i", 0.2746, 0.5472, 0.7033], ["H", "2i", 0.324, 0.179, 0.9503], ["H", "2i", 0.3424, 0.4054, 0.0491], ["H", "2i", 0.4538, 0.404, 0.4271]], "relaxed_in": "r²SCAN+rVV10", "starting_structure": "a measured one from the Crystallography Open Database"}, "ground_state": {"method": "r²SCAN+rVV10", "program": "our DFT code", "energy_above_hull_meV_per_atom": 400, "magnetic_order": "ferromagnetic", "kind_of_order_is_decided_in_this_method": false}, "notes_on_the_results": {"notes": ["What a shell has below the lowest energy that is counted, as in the 2s bands of N, O and F, is left out, so its count can be short. That limit may run through a band here, so the marks and centres of H 1s may depend on it.", "The remaining notes are on the crystal's structure and ground state.", "The magnetic order is undecided, since the lowest states are too close to rank with confidence."]}, "run_times": {"this_property": ["Our DFT code, r²SCAN+rVV10 single point with density of states (55 atoms, 36 k-points, 378-point k-mesh for the density of states, spin-polarised): 16 min on 16 vCPUs (Intel Xeon)."]}}